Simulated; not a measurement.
{"formula": "Cr", "space_group": "Im-3m", "property": "magnetic ground state among collinear orders", "method": {"name": "r²SCAN", "program": "dft", "known_error": "On metals of V to Ni other than oxides and halides in our tests, it told rightly whether a magnet has a net moment or is an antiferromagnet in 82 of 96, made strong magnets' net moments 14% too large on average, and gave moments to 13 of 22 that have no magnetic order."}, "notes": ["The moments are spins alone, and a site's is that within a sphere whose radius is about 0.4 of its atom's shortest bond.", "r²SCAN can give a metal moments that are too large, or that the real one lacks, and can choose the wrong order.", "r²SCAN's large moments on Cr made several metals' volumes over 5% too large in our tests."], "caution": "Some of these results are doubtful; see the notes after them.", "structure": {"cell": {"a": 2.961}, "sites": [["Cr", "2a", 0, 0, 0]], "relaxed_in": "r²SCAN", "starting_structure": "a measured one from the Crystallography Open Database"}, "values": {"magnetic_order": "antiferromagnetic", "kind_of_order_is_decided_in_this_method": true, "net_moment_μB_per_formula_unit": 0.0, "site_moments_μB": {"Cr": [2.51, -2.51]}, "list_of_orders": [{"order": "the ground state's order (spins opposed in all of the Cr–Cr pairs at 2.56 Å)", "energy_meV_per_magnetic_atom": -425}, {"order": "no moments", "energy_meV_per_magnetic_atom": 0}]}, "measured": ["The measured magnetic order is antiferromagnetic, an incommensurate spin-density wave (quoted by Böni et al., arXiv:1103.0161, 2011).", "The measured ordered moment of its Cr atoms is 0.62 μB (quoted by Pathak et al., arXiv:2611.08894, 2026).", "A real order can be non-collinear, or repeat over a longer distance than any of the few arrangements that are calculated.", "An ordered moment that is measured by neutrons includes the orbital part, and in an antiferromagnet is lowered by zero-point fluctuations of the spins, while a calculated one is the spin within a sphere."], "ground_state": {"method": "r²SCAN", "program": "dft", "energy_above_hull_meV_per_atom": 0}, "notes_on_the_results": {"notes": ["By their coarse meshes of k-points, the list's energies can be several meV off.", "Its volume ends 8% larger than in the measured structure from which it began, which is beyond the usual error.", "Learned potentials relaxed some other structures of this formula and put them higher, and DFT didn't calculate them, so one may still be lower.", "Spins are opposed in all of the Cr–Cr pairs at 2.56 Å and in none at 2.96 Å. The spins form alternating (100) layers, 1.5 Å apart.", "This is the lowest state found from 12 collinear starts. The list's distances and energies, per Cr, are from rougher runs with fewer k-points, on one structure close to the final one. With the two compared states relaxed and with the full k-points, this state lies 260 meV per Cr below the state without moments."]}}